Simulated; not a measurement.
{"formula": "La2Ni3AlGe4", "space_group": "P-4m2", "property": "plasma frequency and Fermi velocity", "method": {"name": "r²SCAN", "program": "The DFT code and BoltzTraP2 26.3.1", "known_error": "In our tests on 28 metals, its plasma frequencies missed the measured ones by 13% in the median and were mostly too high, most of all in the magnets Fe and FeSn, at 1.7 and 2.6 times the measured."}, "notes": ["BoltzTraP2 interpolated the bands from 288 irreducible k-points. The sums over the Fermi surface are at 300 K, without spin–orbit coupling. The plasma frequency is Drude's, unscreened. All electrons are taken to have one mean free path λ, which isn't calculated. Correlations that make electrons heavier are left out."], "values": {"plasma_frequency_eV": 4.13, "rms_fermi_velocity_1e5_m_per_s": 5.11, "resistivity_times_mean_free_path_1e-16_ohm_m2": 16.1, "lowest_plasma_frequency_eV": 2.37, "highest_plasma_frequency_eV": 4.77, "resistivity_times_mean_free_path_along_best_axis_1e-16_ohm_m2": 12.4, "resistivity_times_mean_free_path_along_worst_axis_1e-16_ohm_m2": 40.2}, "structure": {"cell": {"a": 4.166, "c": 10.186}, "sites": [["La", "2g", 0, 0.5, 0.2612], ["Ni", "1a", 0, 0, 0], ["Ni", "2g", 0, 0.5, 0.6181], ["Al", "1b", 0.5, 0.5, 0], ["Ge", "1c", 0.5, 0.5, 0.5], ["Ge", "1d", 0, 0, 0.5], ["Ge", "2g", 0, 0.5, 0.856]], "relaxed_in": "r²SCAN", "starting_structure": "a calculated one from the Alexandria database"}, "ground_state": {"method": "r²SCAN", "program": "dft", "energy_above_hull_meV_per_atom": 71, "magnetic_order": "none"}, "notes_on_the_results": {"notes": ["The plasma frequency is 4.77 eV in the ab plane and 2.37 along c, with a root mean square of 4.13. On their own k-mesh, these sums have 0.44 states per eV and atom at the Fermi level.", "The resistivity times λ is 12.4 × 10⁻¹⁶ Ω m² in the ab plane and 40.2 along c, with a harmonic mean of 16.1."]}, "run_times": {"this_property": ["r²SCAN single point with band energies (10 atoms, 256 k-points, bands at 50 k-points): 26 s on 4 vCPUs (AMD EPYC).", "r²SCAN single point with band energies, 4 runs (10 atoms, 256 k-points): from 16 s (bands at 126 k-points) to 32 s (bands at 320 k-points) on 16 vCPUs (AMD EPYC), summing to 89 s.", "BoltzTraP2, band interpolation and Boltzmann transport, 3 runs (10 atoms, 5 bands): from 4 s (50 irreducible k-points) to 4 s (288 irreducible k-points) on 4 vCPUs (AMD EPYC), summing to 12 s.", "Together these used 26 vCPU-minutes."]}}